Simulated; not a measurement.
{"formula": "ZrZn2", "space_group": "Fd-3m", "property": "surface energy and work function", "of": {"face": "(1 0 0)", "terminations": ["2 Zn, with Zr at 0.92 Å beneath it as cut", "Zr, with 2 Zn at 0.92 Å beneath it as cut"]}, "method": {"name": "r²SCAN on a slab", "program": "our DFT code", "known_error": "In our r²SCAN tests on four faces of Fe and Ni, work functions were 0.25 to 1.0 eV too low, and Fe's mean surface energy matched measurement; other magnets' are untested."}, "notes": ["The slab was started in the crystal's magnetic order, and no other was tried at the face.", "The surface stress is rough: in our test on one face of a metal, it went from 0.8 to 1.9 N/m with the mesh and the thickness.", "The moments are sizes, for each element's outermost atoms, however deep those lie. Each is within a sphere whose radius is about 0.4 of its atom's shortest bond, so a change in that bond at the face changes the value by that alone.", "The cut breaks 37.0 Zr–Zn (3.05 Å), 14.8 Zn–Zn (2.60 Å) and 7.4 Zr–Zr (3.18 Å) bonds per nm², for the two new faces together.", "The slab's two sides differ, so its energy and stress are their means, and any pair of numbers is in the order of the terminations.", "The slab is bare and stoichiometric. A learned potential (PET-OMat) chose its cut and starting positions, from which r²SCAN relaxed it, with its middle held. A reconstruction may have been missed, and no other thickness was tried.", "The remaining notes are on the crystal's structure and ground state.", "r²SCAN can give a metal moments that are too large, or that the real one lacks, and can choose the wrong order."], "values": {"mean_surface_energy_J_per_m2": 1.83, "work_function_eV": [4.23, 3.16], "mean_tensile_surface_stress_averaged_over_directions_N_per_m": 1.6, "outer_atoms_move_out_from_slab_middle_A": [{"Zn": -0.15}, {"Zr": -0.21}], "moment_within_spheres_of_topmost_atoms_μB": [{"Zr": 0.42}, {"Zr": 0.65}], "their_moment_within_spheres_in_the_crystal_μB": [{"Zr": 0.7}, {"Zr": 0.7}]}, "structure": {"origin_choice": 2, "cell": {"a": 7.354}, "sites": [["Zr", "8a", 0.125, 0.125, 0.125], ["Zn", "16d", 0.5, 0.5, 0.5]], "relaxed_in": "r²SCAN", "starting_structure": "a measured one from the Crystallography Open Database", "slab": {"atoms": 18, "thickness_A": 11.0, "surface_cell": {"a": 5.2, "b": 5.2, "gamma": 90.0}}}, "ground_state": {"method": "r²SCAN", "program": "our DFT code", "energy_above_hull_meV_per_atom": 0, "magnetic_order": "ferromagnetic"}, "notes_on_the_results": {"notes": ["Another cut of this face gives 1.8 J/m².", "Another cut of this face gives 1.82 J/m².", "The remaining notes are on the crystal's structure and ground state.", "Only estimates put some other structures of this formula higher, so one may still be lower. They rest partly on stored DFT results in our DFT code's r²SCAN and VASP's r²SCAN, shifted by a fit to the scale of our DFT code's r²SCAN, and partly on a structure that a learned potential relaxed, and DFT didn't."]}, "run_times": {"this_property": ["The learned potential PET-OMat, first guess at the structure, which DFT may not use (6 atoms): 9 s on 4 vCPUs (Intel Xeon).", "The learned potential PET-OMat, screening and relaxations of candidate slabs, 3 runs (at most 96 atoms): from 38 s (1 face) to 91 s (7 faces) on 16 vCPUs, summing to 2.8 min.", "Our DFT code, r²SCAN relaxation in a fixed cell (18 atoms, 49 k-points, spin-polarised, cell with vacuum, 4 steps): 1.9 min on 4 vCPUs (Intel Xeon Platinum 8175M).", "Our DFT code, r²SCAN relaxation in a fixed cell, 5 runs (spin-polarised, cell with vacuum): from 54 s (36 atoms, 28 k-points, 5 steps) to 3.0 min (48 atoms, 20 k-points, 5 steps) on 16 vCPUs, summing to 7.9 min.", "Our DFT code, r²SCAN single point, 6 runs (spin-polarised): from 56 s (6 atoms, 2,178 k-points) to 3.1 min (12 atoms, 1,200 k-points) on 4 vCPUs, summing to 10 min.", "Our DFT code, r²SCAN single point, 6 runs (spin-polarised): from 67 s (18 atoms, 121 k-points, cell with vacuum) to 3.5 min (48 atoms, 48 k-points, cell with vacuum) on 16 vCPUs, summing to 12 min.", "Together these used 6.9 vCPU-hours.", "These runs were for 6 cuts of its faces together."]}}